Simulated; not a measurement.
{"formula": "CuMnInSe3", "space_group": "Cm", "property": "band gap and magnetic moments under pressure", "method": {"name": "r²SCAN+rVV10, from cells of slightly less and more volume with the shape and atoms relaxed, at 0 K", "program": "dft", "known_error": "In our tests of r²SCAN on nine mostly stiff crystals without moments, the gap's dE/d ln V was on average 1.0 eV from the measured one and its dE/dP 7 meV per GPa, though a soft crystal's error per GPa can be many times that, and those tests say nothing of a magnet's slopes."}, "notes": ["The remaining notes are on the crystal's structure and ground state.", "Without a U, the gap in r²SCAN+rVV10 of a compound with moments on an open d shell can be several times too narrow.", "r²SCAN+rVV10 can choose the wrong magnetic order, or give one to a crystal that really has none."], "values": {"gap_slope_with_pressure_meV_per_GPa": 59.0, "gap_slope_with_log_volume_eV": -3.57, "least_direct_gap_slope_with_log_volume_eV": -3.57, "log_moment_slope_with_log_volume": 0.17, "hydrostatic_bulk_modulus_GPa": 60.6}, "structure": {"cell": {"a": 13.602, "b": 4.104, "c": 5.775, "beta": 115.13}, "sites": [["Cu", "2a", 0, 0, 0], ["Mn", "2a", 0.3407, 0, 0.3521], ["In", "2a", 0.6657, 0, 0.6893], ["Se", "2a", 0.1631, 0, 0.402], ["Se", "2a", 0.4975, 0, 0.7837], ["Se", "2a", 0.8455, 0, 0.1049]], "relaxed_in": "r²SCAN+rVV10", "starting_structure": "a calculated one, made by putting other elements into a structure from the Materials Project or the Crystallography Open Database and relaxing it with the learned potential PET-OMat"}, "ground_state": {"method": "r²SCAN+rVV10", "program": "dft", "energy_above_hull_meV_per_atom": 24, "band_gap_eV": 0.59, "magnetic_order": "antiferromagnetic"}, "notes_on_the_results": {"notes": ["With 2% less and more volume (steps of 0.02 in ln V), and the shape and atoms relaxed, in the same magnetic order, the pressure changes by +1.27 and −1.16 GPa, which is a bulk modulus of 60.6 GPa. Each 1% of volume changes a by 0.33%, b by 0.34% and c by 0.33%, and the angles too.", "The r²SCAN+rVV10 gap changes by +73 meV when squeezed and by −70 meV when stretched, so dE/d ln V is −3.57 eV and dE/dP is 59.0 meV per GPa.", "The gap stays direct, so the least direct gap has nearly the same slope.", "The integral of the spin density's size, which is 0.80 μB per atom, changes by −0.34% when squeezed and by +0.32% when stretched, so d ln m/d ln V is 0.17."]}, "run_times": {"this_property": ["r²SCAN+rVV10 relaxation in a fixed cell, 9 runs (12 atoms, 144 k-points, spin-polarised): from 39 s (1 step) to 81 s (5 steps) on 16 vCPUs (AMD EPYC), summing to 9.9 min.", "r²SCAN+rVV10 single point with band energies, 3 runs (12 atoms, 144 k-points, bands at 36 k-points, spin-polarised): 30 to 34 s each on 16 vCPUs (AMD EPYC), summing to 97 s.", "Together these used 3.1 vCPU-hours."]}}